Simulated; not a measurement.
{"fragment": "SiFI", "formula": "SiFI", "face": "CsCl-type RuSi(110)", "about": "Part of a network of reactions for the thermal atomic layer deposition of RuSi on itself. The slab was cut from the crystal at rev-vdW-DF2's lattice (a = 2.931 Å), and is 6.3 Å thick, with its lowest 50% of atoms held and Ru and Si outermost. In rev-vdW-DF2 it had the lowest surface energy of 8 endings of 5 low-index faces that aren't polar, each in its smallest cell, at chemical potentials midway between those of the film's equilibria with its two neighbouring solids. In rev-vdW-DF2's tests of this slab with Cl, CO and an adatom, a finer k-mesh than the energies' moved an energy of adsorption by up to 0.03 eV (1.5%), a wider cell (where the site was the same) by 0.02 eV (1.1%), and more held layers by 0.04 eV (2.2%), where the percentages are of those energies' mean size. The film is taken to be this form of the crystal, though it may grow in another, or be amorphous.", "method": "Plane-wave PAW DFT. rev-vdW-DF2 made the structures and vibrations, from starts that learned potentials proposed, and r²SCAN+rVV10, optB88-vdW and RPBE are single points on those structures. optB88-vdW is close kin to rev-vdW-DF2, so their agreement shows little, and RPBE has no dispersion, so it binds large fragments too weakly. A star marks what is adsorbed. Each fragment is alone in its cell on a clean face, where a film that grows is crowded and rough. Energies are electronic, with no zero-point energy unless they say so. The slab is Ru32Si32, with its lowest 32 atoms held, in a cell of 0.97 nm² by 22.5 Å, with a dipole correction. Its k-mesh is 2×2 shifted for structures and 3×3 for energies, which are extrapolated from a Gaussian smearing of 0.2 eV. Each energy had a search for lower electronic states. rev-vdW-DF2's also tested for a magnet, and the other methods have spin only where it found one. Free molecules and solids were relaxed in rev-vdW-DF2 too, in cells and meshes of their own, and each method has one cutoff for them and the slab. Atoms count as bonded within 1.22 times the sum of their covalent radii plus 0.1 Å, and hollows of different stacking aren't told apart. Wavenumbers are with the slab held still, so by the reduced mass the stretch of a bond to one of its atoms is too low, by up to about half where that atom is much the lighter.", "search": "The learned potential PET-MAD relaxed 112 starts, which were made by docking it at random sites. It then tried 64 changes to the lowest. Another learned potential relaxed 144 more starts. DFT relaxed 4 of the proposed structures.", "known_errors": ["Against 9 binding energies of H, O and small molecules on Ru, Rh and Ir, derived from measurements, the mean absolute error was 0.33 eV (29% of the mean size) in rev-vdW-DF2, 0.49 (43%) in r²SCAN+rVV10, 0.33 (29%) in optB88-vdW and 0.29 (25%) in RPBE. In rev-vdW-DF2, all of them were too strong. RPBE's error is mostly that of NH₃ and two alkanes, which it binds too weakly or not at all. In rev-vdW-DF2, 7 differences between them of over 0.2 eV (0.61 on average) were 25% off, and 100% had the right sign. So rev-vdW-DF2 missed our pass mark (0.2 eV and 25%, with differences under 50% off and 85% right in sign). Trends between faces are barely tested. No measured case had a halogen, a precursor or a large ligand, or was on Mo or a compound.", "A random 75 early fragments were searched again, about three times as hard and from another seed. In rev-vdW-DF2 that found a state over 0.1 eV lower (3% of a mean formation energy) in 6 of them, by at most 0.8 eV. The larger ones among them had had about 50 to 65 starts on PET-MAD, where later ones have 112."], "first_starts_that_became_something_else_on_PET-MAD": {"SiF* + I*": 62}, "formation_energy_eV": {"reaction": "HF(g) + SiH4(g) + HI(g) → SiFI* + 3 H2(g)", "rev-vdW-DF2": -3.06, "r²SCAN+rVV10": -3.17, "optB88-vdW": -3.06, "RPBE": -2.24, "range": "0.93 eV, 32% of their mean size (0.11 eV without RPBE)", "signs": "agree"}, "in_rev-vdW-DF2": {"bonded": "Si to 2 Ru and 2 Si", "bonds_to_the_slab_Å": {"Si2–Ru(s)": [2.42, 2.42], "Si2–Si(s)": [2.88, 2.92]}, "own_bonds_Å": {"F1–Si2": 1.62, "Si2–I3": 2.51}, "bader_charge_e": 0.15, "bader_charges_e": {"F1": -0.86, "Si2": 1.46, "I3": -0.44}, "work_function_eV": {"clean": 5.14, "with_it": 5.5}, "d_band_centre_of_the_bonded_atoms_when_clean_eV": -1.33, "largest_move_of_a_slab_atom_Å": 0.11, "wavenumbers_cm-1": "25 26 76 99 183 200 205 380 803", "poses_and_their_eV_above_it_on_the_structures_mesh": [["Si to 2 Ru and 2 Si", 0.0], ["Si to 1 Ru; I to 1 Ru", 0.17], ["Si to 2 Ru and 1 Si; I to 1 Ru", 0.2]], "structure_Å": "F1 0.00 0.00 2.92; Si2 1.01 -0.71 1.87; I3 2.59 -1.83 3.47; Si(s) -0.77 0.54 -0.08; Si(s) 2.74 -1.94 -0.09; Ru(s) 0.15 -1.88 -0.06; Ru(s) 1.82 0.48 -0.06"}, "run_times": ["a search for a fragment's poses with the learned potential PET-MAD (67 atoms): 384 s on 16 vCPUs (Intel Xeon).", "relaxations with a learned potential, and not DFT (67 atoms): 18 s on one shared H100.", "rev-vdW-DF2 relaxation of a slab, 5 runs (64 to 67 atoms): 22 to 134 s each on 16 vCPUs (AMD EPYC, Intel Xeon).", "rev-vdW-DF2 single point on a slab, with a search for lower electronic states, 3 runs (64 to 67 atoms): 13 to 132 s each on 16 vCPUs (AMD EPYC).", "r²SCAN+rVV10 single point on a slab, with a search for lower electronic states, 2 runs (64 to 67 atoms): 57 to 79 s each on 16 vCPUs (AMD EPYC).", "optB88-vdW single point on a slab, with a search for lower electronic states, 2 runs (64 to 67 atoms): 25 s each on 16 vCPUs (AMD EPYC).", "RPBE single point on a slab, with a search for lower electronic states, 2 runs (64 to 67 atoms): 15 to 20 s each on 16 vCPUs (AMD EPYC).", "rev-vdW-DF2 force constants of an adsorbate by finite differences in the DFT code (67 atoms): 157 s on 16 vCPUs (AMD EPYC)."]}